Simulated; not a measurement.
{"film": "amorphous In–Ga oxide (In:Ga = 1:1)", "defect": "one added H", "method": "Plane-wave PAW DFT in VASP 6.6.1, with the potentials In_d, Ga_d_GW, Zn, O and H, at 450 eV, in a periodic amorphous cell of about 72 metal atoms, made self-consistent at the one k-point (¼, ¼, ¼). Each run begins with a rough one in PBEsol, which in a charged cell gives a BRMIX warning, as it starts from neutral atoms. Every run is a single point at a structure that r²SCAN relaxed in our DFT code, in a cell that a learned potential had quenched. A defect's structure is a minimum from a search about one site. It needn't be the lowest there, nor its charge the stable one. The cell has one defect for about 100 O, and a uniform background cancels any charge. Its O are matched to the perfect film's by the least movement, which also names any vacant site, and a distance from the defect is from the nearest of that site and its H. The O K edge is the absorption of X-rays by one O's 1s electron, in the dipole approximation, as the mean of three polarisations. The cell is made self-consistent, without spin, with a whole 1s electron or half of one taken from that O and from the cell, in the meta-GGA r²SCAN or LAK. With that density held, the empty levels are found at four special k-points. A line's energy is its level, plus the cost in total energy of the whole hole in the same functional, plus one constant for each method, which puts crystalline ZnO's highest peak at 537.6 eV, the median of seven published spectra, which span 1.1 eV. Lines are Gaussians, 1 eV wide at half height, and there are no vibrations or excitations of a second electron. Everything is for 528 to 548 eV. The edge is where the cross-section first reaches 0.25 Mb, the mean energy is weighted by it, and a peak is a maximum that stands out by 3% of the highest. An initial-state shift is the depth of r²SCAN's 1s level with no hole, less the mean in the perfect cell. For that, the levels of the half of the atoms that lie furthest from the defect are aligned with the perfect cell's. The O is the hydroxyl's, or at a vacancy the one within 4 Å whose level the vacancy changes most, up or down. It's compared with the O at the same site of the perfect film. A film's spectrum would be the mean over all its O. The initial-state shifts aren't corrected for the charged defect's periodic images or background. In, Ga and Zn count as bonded to O within 2.65, 2.35 and 2.5 Å, and to H within 2.45, 2.2 and 2.25, and H to O within 1.3.", "film's_making": "The film is modelled by 8 cubic, periodic and stoichiometric cells of 180 atoms, with no surface and no hydrogen of their own. A learned potential cooled each from a melt, at 10 K/ps from 1,900 to 700 K, at no pressure. r²SCAN relaxed the cells to zero pressure, though a cube keeps a shear stress of about 1 GPa, and aged them: it put a vacancy (neutral, and +2) or a proton at each O, or a hydride beside each metal atom, relaxed, undid that and relaxed again, and kept any form that was over 0.04 eV lower with no O–O or metal–metal bond. A wider search can still find lower ones. A sputtered or ALD film isn't made so, and its structure may differ.", "known_errors": "At three sites in r²SCAN with a whole hole, a 3×3×3 mesh in place of the four k-points changed the cross-section by 1% on average, and moved the edge and peaks by at most 0.1 eV, though a faint peak can come or go. No larger cell was tried, and no second code has repeated a spectrum.", "lab_check": "Six measured peaks of crystalline β-Ga₂O₃, In₂O₃ and Mg(OH)₂ were compared with our nearest ones. On the scale that we had fixed beforehand, from the highest peaks of ZnO and MgO, r²SCAN's with a whole hole were 1.0 eV off on average, or 30% of the peaks' spacing, which misses our bar of 15%. That matched different peaks of MgO, so after seeing the spectra we set the scale here on ZnO alone. On it the miss is 0.5 eV (15%) with a whole hole in either functional, which is no fresh test. Half a hole does as well on the oxides, but gives no separate first peak in the hydroxide. The heights weren't checked, and we found no measured spectrum of a film like these or of a defect.", "series": "O K edges: added H atoms in amorphous In–Ga oxide (In:Ga = 1:1)", "cell": {"name": "cell 4, site 163", "atoms_with_no_defect": "In36 Ga36 O108", "side_Å": 13.31, "film's_density_g/cm³": 6.02}, "charge": "+1", "hydrogen_is": "a hydroxyl", "atoms_within_4_Å_of_the_defect_or_described_below,_by_their_numbers_in_this_cell,_xyz_in_Å": "H 180: 0.00 0.00 0.00; O 82: 0.66 -0.18 0.70; O 123: -1.10 0.06 -1.39; O 173: -2.08 -0.40 1.41; In 23: 1.50 1.61 1.29; In 27: -0.36 -1.09 2.40; Ga 38: -1.22 -1.77 -1.77; In 4: -2.71 0.78 -0.17; Ga 58: -0.22 1.16 -2.63; O 163: -1.63 2.51 -0.13; O 134: 1.45 0.48 -2.87; Ga 36: 2.84 0.51 -1.69; O 113: 2.84 1.75 -0.33; O 102: 0.39 -2.17 -2.53; Ga 43: 1.78 -2.60 -1.41; O 178: 3.05 -1.26 -1.10; O 93: -2.00 -2.88 -0.49; O 162: 1.00 -3.43 0.12; Ga 53: -2.89 -1.99 0.98; O 135: -0.34 0.65 3.58; O 99: 0.36 3.19 1.76; O 149: 1.50 -1.97 2.70; O 161: -1.43 -2.89 2.09", "O": "atom 82", "is": "a hydroxyl's O", "neighbours_(and_how_many_O_each_metal_has)": "In at 2.07 Å (4 O), In at 2.18 Å (5 O); H at 0.981 Å", "from_the_defect_Å": 0.98, "in_the_perfect_film": "In at 2.00 Å (4 O), In at 2.04 Å (5 O)", "moved_from_there_Å": 0.18, "initial-state_shift_in_r²SCAN_eV": 0.68, "of_which_the_change_from_the_perfect_film_eV": 1.78, "absorption_in_the_perfect_film": {"cross-section_in_Mb_at_every_0.5_eV_from_528_eV": {"r²SCAN, whole hole": "0.00 0.00 0.02 0.09 0.27 0.50 0.60 0.67 0.75 0.74 0.63 0.56 0.64 0.62 0.51 0.54 0.63 0.63 0.58 0.49 0.45 0.47 0.47 0.43 0.38 0.31 0.27 0.31 0.38 0.44 0.46 0.47 0.48 0.50 0.52 0.52 0.48 0.46 0.46 0.45 0.44", "r²SCAN, half a hole": "0.00 0.01 0.03 0.09 0.21 0.39 0.63 0.85 0.90 0.88 0.75 0.72 0.77 0.71 0.64 0.68 0.75 0.77 0.75 0.66 0.61 0.60 0.57 0.49 0.41 0.35 0.34 0.39 0.45 0.48 0.50 0.53 0.55 0.57 0.58 0.56 0.52 0.52 0.51 0.51 0.50", "LAK, whole hole": "0.00 0.00 0.03 0.12 0.30 0.49 0.55 0.64 0.74 0.74 0.66 0.63 0.66 0.56 0.46 0.52 0.61 0.61 0.56 0.48 0.44 0.45 0.46 0.42 0.37 0.30 0.28 0.33 0.39 0.44 0.46 0.46 0.46 0.48 0.50 0.49 0.46 0.44 0.44 0.43 0.42"}, "peaks_in_eV_(and_Mb)": {"r²SCAN, whole hole": "532.2 (0.76), 534.2 (0.65), 536.2 (0.64), 538.7 (0.47), 545.3 (0.52)", "r²SCAN, half a hole": "532.2 (0.91), 534.0 (0.77), 536.6 (0.77), 545.0 (0.58)", "LAK, whole hole": "532.2 (0.75), 533.9 (0.66), 536.1 (0.62), 538.8 (0.46), 545.1 (0.50)"}, "edge_eV": {"r²SCAN, whole hole": 529.95, "r²SCAN, half a hole": 530.13, "LAK, whole hole": 529.88}, "mean_energy_eV": {"r²SCAN, whole hole": 538.27, "r²SCAN, half a hole": 538.25, "LAK, whole hole": 538.21}}, "absorption_with_the_defect": {"cross-section_in_Mb_at_every_0.5_eV_from_528_eV": {"r²SCAN, whole hole": "0.00 0.00 0.00 0.00 0.00 0.00 0.00 0.02 0.09 0.23 0.39 0.45 0.52 0.61 0.59 0.56 0.65 0.95 1.10 1.12 1.23 1.32 1.30 1.04 0.69 0.50 0.45 0.43 0.39 0.33 0.28 0.26 0.28 0.36 0.42 0.43 0.46 0.49 0.50 0.50 0.49", "r²SCAN, half a hole": "0.00 0.00 0.00 0.00 0.00 0.00 0.00 0.02 0.07 0.18 0.35 0.51 0.62 0.60 0.53 0.44 0.51 0.70 0.75 0.75 0.84 0.96 1.17 1.50 1.47 1.15 0.90 0.73 0.60 0.50 0.40 0.35 0.39 0.43 0.45 0.50 0.55 0.56 0.56 0.57 0.55", "LAK, whole hole": "0.00 0.00 0.00 0.00 0.00 0.00 0.00 0.02 0.09 0.22 0.35 0.41 0.49 0.61 0.62 0.61 0.69 0.96 1.10 1.12 1.20 1.27 1.28 1.01 0.68 0.49 0.43 0.42 0.38 0.33 0.29 0.28 0.30 0.36 0.41 0.42 0.44 0.48 0.49 0.49 0.48"}, "peaks_in_eV_(and_Mb)": {"r²SCAN, whole hole": "534.6 (0.61), 538.7 (1.34)", "r²SCAN, half a hole": "534.1 (0.62), 539.7 (1.55)", "LAK, whole hole": "538.8 (1.30)"}, "edge_eV": {"r²SCAN, whole hole": 532.55, "r²SCAN, half a hole": 532.71, "LAK, whole hole": 532.6}, "mean_energy_eV": {"r²SCAN, whole hole": 539.42, "r²SCAN, half a hole": 540.02, "LAK, whole hole": 539.41}}, "change_from_the_perfect_film_eV": {"edge": {"r²SCAN, whole hole": 2.6, "r²SCAN, half a hole": 2.58, "LAK, whole hole": 2.72}, "mean energy": {"r²SCAN, whole hole": 1.15, "r²SCAN, half a hole": 1.77, "LAK, whole hole": 1.19}}, "run_times": ["r²SCAN ground state, with core levels and field gradients, in VASP, 2 runs (180 to 181 atoms): 565 to 800 s each on 16 vCPUs (AMD EPYC, Intel Xeon).", "r²SCAN single point with a core hole, and its absorption at that density, in VASP, 2 runs (180 to 181 atoms): 2,651 to 2,863 s each on 16 vCPUs (AMD EPYC, Intel Xeon).", "r²SCAN single point with half a core hole, and its absorption at that density, in VASP, 2 runs (180 to 181 atoms): 2,082 to 2,757 s each on 16 vCPUs (Intel Xeon).", "LAK single point with a core hole, and its absorption at that density, in VASP, 2 runs (180 to 181 atoms): 2,427 to 3,289 s each on 16 vCPUs (AMD EPYC, Intel Xeon).", "LAK ground state, with core levels and field gradients, in VASP, 2 runs (180 to 181 atoms): 837 to 1,010 s each on 16 vCPUs (Intel Xeon)."]}